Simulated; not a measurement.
{"formula": "Mg3PtAl3Ge2", "space_group": "P-62m", "property": "orbital make-up of the electronic states", "method": {"name": "r²SCAN, with Löwdin's projections of the states", "program": "our DFT code", "known_error": "In our tests on 61 crystals, our DFT code and VASP agreed within 0.05 eV on a centre and 1 point on a share nine times in ten, but another choice of orbitals often changes a share by 10 to 60% of itself, and typically moves a centre by 0.1 eV, or by 0.3 for an early metal's d and 0.7 for a metal's p."}, "notes": ["Our DFT code projects the states on free atoms' orbitals, made orthogonal by Löwdin's method, and our own script averages over energy, so counts and shares are approximate.", "A shell's centre is the mean energy of the middle 80% of its filled states, over all its element's atoms, and its marks are the means around their 10% and 90% points. Its count includes its share of the bonds, so a formally empty shell has one too.", "Energies are from the Fermi level, and states are counted down to −12 eV, or −17 for Al 3p, Ge 4s and Ge 4p. A shell may have gaps between its marks, so its centre is a mean and needn't be a level. Weight in a distant band can pull a mark far out, and the centre too.", "Densities of states are of both spins, and are converged to about 5%, except beside narrow peaks and in dips. Those at the Fermi level are averaged over about 0.1 eV, so beside a steep edge they take in its tail.", "The rest of the states lies in shells that aren't named, such as most elements' outer s, or in no orbital, as between the atoms. Most metals' empty p shells aren't projected on, so their neighbours' counts and shares take in part of that weight.", "These states are calculated without spin–orbit coupling, which would split Pt 5d."], "structure": {"cell": {"a": 6.752, "c": 3.987}, "sites": [["Mg", "3f", 0.4018, 0, 0], ["Pt", "1a", 0, 0, 0], ["Al", "3g", 0.756, 0, 0.5], ["Ge", "2d", "1/3", "2/3", 0.5]], "relaxed_in": "r²SCAN", "starting_structure": "a calculated one from the Alexandria database"}, "values": {"filled_shells": {"Pt 5d": {"electrons_per_atom": 9.1, "centre_eV": -4.33, "lower_mark_eV": -5.7, "upper_mark_eV": -2.8}, "Al 3p": {"electrons_per_atom": 2.4, "centre_eV": -4.09, "lower_mark_eV": -9.1, "upper_mark_eV": -0.8}, "Ge 4s": {"electrons_per_atom": 1.5, "centre_eV": -8.7, "lower_mark_eV": -10.7, "upper_mark_eV": -3.6}, "Ge 4p": {"electrons_per_atom": 3.7, "centre_eV": -2.93, "lower_mark_eV": -6.2, "upper_mark_eV": -0.6}}, "states_at_the_fermi_level_per_eV_per_atom": 0.18, "mean_states_per_eV_per_atom_in_ranges_from_the_fermi_level": {"−1.5 to 0 eV": 0.33, "−0.3 to 0 eV": 0.26, "0 to 0.3 eV": 0.14, "0 to 1.5 eV": 0.18}, "shares_at_the_fermi_level_percent": {"Ge 4p": 45, "Al 3p": 32, "Pt 5d": 3, "Ge 4s": 1, "the rest": 19}, "states_at_the_fermi_level_per_eV_per_atom_of_its_element": {"Pt 5d": 0.042, "Al 3p": 0.18, "Ge 4s": 0.008, "Ge 4p": 0.37}}, "ground_state": {"method": "r²SCAN", "program": "our DFT code", "energy_above_hull_meV_per_atom": 6, "magnetic_order": "none"}, "notes_on_the_results": {"notes": ["Within 1.5 eV of the Fermi level the density of states, per eV and atom and averaged over about 0.1 eV, is highest (0.41) at −0.50 eV. Within 1.5 eV of the Fermi level it is lowest (0.095) at +0.55 eV."]}, "run_times": {"this_property": ["Our DFT code, r²SCAN single point with density of states (9 atoms, 324 k-points, 2,057-point k-mesh for the density of states): 40 s on 4 vCPUs (AMD EPYC)."]}}